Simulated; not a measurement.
{"formula": "KHF2", "space_group": "I4/mcm", "property": "relaxed structure and ground state", "method": {"name": "PBEsol", "program": "VASP 6.6.1", "in_general": "The crystal is relaxed with density functional theory in VASP, a plane-wave PAW code, using PBEsol, a GGA functional, with spin. DFT starts from a learned potential's guess (PET-MAD or PET-OMat) where that lies near the starting structure, and from the starting structure too where the guess goes far. A few collinear magnetic orders are tried wherever a moment survives, and the relaxation keeps the starting symmetry unless such an order lowers it. All this is at 0 K, for perfectly ordered crystals, without zero-point energy, spin–orbit coupling, a Hubbard U or long-range dispersion forces. VASP gives the energies, forces and stresses, and our own optimiser moves the atoms and the cell, with the stress corrected for the finite cutoff."}, "structure": {"cell": {"a": 5.626, "c": 6.757}, "sites": [["K", "4a", 0, 0, 0.25], ["H", "4d", 0, 0.5, 0], ["F", "8h", 0.144, 0.644, 0]], "relaxed_in": "PBEsol", "starting_structure": "a measured one from the Crystallography Open Database", "before_relaxation": {"space_group": "I4/mcm", "cell": {"a": 5.67, "c": 6.81}, "sites": [["K", "4a", 0, 0, 0.25], ["H", "4d", 0, 0.5, 0], ["F", "8h", 0.1408, 0.6408, 0]]}}, "values": {"volume_Å3_per_atom": 13.37, "density_g_per_cm3": 2.43, "formation_energy_eV_per_atom": -2.328, "band_gap_eV": 7.07, "least_direct_gap_eV": 7.12, "magnetic_order": "none"}, "measured": ["Measured at an unlisted temperature: a = 5.670 Å and c = 6.810 Å (Peterson and Levy, The Journal of Chemical Physics, 1952; COD 1009029). The relaxed volume is 2.3% smaller. In the measured cell, the relaxed fractional coordinates put every atom within 0.03 Å of its measured place."], "notes_on_the_results": {"notes": ["Relaxed KHF₂: space group I4/mcm, 8 atoms in the primitive cell, 13.37 Å³ per atom, 2.43 g/cm³", "Neighbours: K has 8 F at 2.74 Å [KF₈ square antiprism]. H has 2 F at 1.15 Å (180° apart). F has 1 H at 1.15 Å and 4 K at 2.74 Å. The shortest K–K distance is 3.38 Å.", "Formation energy: −2.328 eV per atom, from bcc K (space group Im-3m), H₂ molecules and F₂ molecules.", "Magnetism: no moments survive from a start with parallel spins.", "Band gap (PBEsol): 7.07 eV, indirect, from the zone-boundary point k = (0, 0, 1) to Γ. The least direct gap is 7.12 eV, at Γ. Here k is in the reciprocal axes of the conventional cell."]}, "run_times": {"this_calculation": ["VASP, PBEsol single point, 2 runs (8 atoms): 21 s (192 k-points) and 25 s (75 k-points, spin-polarised, light settings) on 16 vCPUs (AMD EPYC).", "The learned potential PET-OMat, finite-difference Hessian to precondition DFT's relaxation (8 atoms): 13 s on 4 vCPUs (AMD EPYC).", "VASP, PBEsol relaxation (8 atoms, 75 k-points, 3 steps): 31 s on 16 vCPUs (Intel Xeon).", "VASP, PBEsol single point with band energies (8 atoms, 5×5×5 k-mesh, bands at 65 k-points): 33 s on 16 vCPUs (Intel Xeon).", "Together these used 30 vCPU-minutes."]}}